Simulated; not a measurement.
{"formula": "Ni2CuBi4", "space_group": "Cmcm", "property": "optical response and colour of a metal", "method": {"name": "r²SCAN+rVV10", "program": "dft", "known_error": "In our tests on 21 metals, its reflectance near 633 nm missed the measured one by 4 percentage points in the median, but by 19 to 28 in copper, TiN and AuAl₂, and in an earlier test by 38 in VN."}, "notes": ["The spectrum is that of independent particles, without local fields or spin–orbit coupling. The free electrons' damping isn't calculated, but taken as 0.1 eV. The transitions between bands are smeared by 0.1 eV, and their lifetimes, which would smooth peaks and dips, are left out.", "A reflectance is a flat surface's at normal incidence, and the colour is that of its mirror reflection in daylight. They and ε are means over polarisations. The film is free-standing and has that mean ε, and the sunlight is AM1.5G. The sphere is far smaller than the wavelength, and a value for a range is a mean over photon energy.", "Local fields would change ε most for light polarised perpendicular to its layers.", "The lowest plasmon is taken as the first energy at which ε₁ rises through zero with an ε₂ under 2, or under 5 if that zero is sharp. The strongest peak of energy loss can lie far higher. Over 8 eV ε₁ often grazes zero, so the plasmon can be many eV wide, and another zero could have counted. Its energy hasn't been tested against measurement."], "structure": {"cell": {"a": 3.92, "b": 12.746, "c": 12.728}, "sites": [["Ni", "4c", 0, 0.0129, 0.25], ["Ni", "4c", 0, 0.3931, 0.25], ["Cu", "4c", 0, 0.2035, 0.25], ["Bi", "8f", 0, 0.1639, 0.6224], ["Bi", "8f", 0, 0.4293, 0.622]], "relaxed_in": "r²SCAN+rVV10", "starting_structure": "a guess, made by putting other elements into another crystal's structure, and relaxing or resizing it with learned potentials"}, "values": {"unscreened_plasma_energy_of_free_electrons_eV": 3.67, "least_unscreened_plasma_energy_over_polarisations_eV": 2.87, "polarisation_of_plasmon_and_onset": "along a", "lowest_plasmon_eV": 15.02, "interband_onset_eV": null, "reflectance_percent": {"450 nm": 53, "550 nm": 50, "633 nm": 54, "650 nm": 55}, "permittivity_at_633_nm": {"ε1": 0.97, "ε2": 21}, "interband_ε2": {"0.5 eV": 45, "0.75 eV": 31, "1 eV": 31, "1.25 eV": 30, "1.5 eV": 26, "2 eV": 20, "3 eV": 17, "5 eV": 8.9}, "colour_CIELAB": {"L*": 77, "a*": 2, "b*": -1, "C*": 3}, "sunlight_absorbed_by_an_opaque_piece_percent": 44, "daylight_through_a_10_nm_film_percent": 23, "width_of_hyperbolic_range_eV": 0.0, "absorption_of_a_small_sphere_in_water_um2_per_um3": {"400 to 700 nm": 13, "700 to 1350 nm": 4.8}, "mean_interband_ε2_from_800_to_2500_nm": 32}, "ground_state": {"method": "r²SCAN+rVV10", "program": "dft", "energy_above_hull_meV_per_atom": 3, "magnetic_order": "none"}, "notes_on_the_results": {"notes": ["The free electrons' plasma energy is 3.67 eV (4.8 along a, 2.9 along b and 3.1 along c). The plasmon is given for light polarised along a, where the crystal conducts best. That polarisation's ε₁ first rises through zero at 1.02 eV, but with an ε₂ of 24 that is too damped to count as a plasmon. The lowest zero that is sharp, or has little loss, is the plasmon at 15.02 eV.", "For light polarised along a, the ε₂ of the transitions between bands is already over 1 at 0.3 eV, the lowest energy that is looked at, so no onset is given. A clear window, in which it stays under 1 just above the plasmon, is looked for only where the plasmon lies under 5 eV.", "At 633 nm, by axis, ε is 0.61 + 23i along a, −2.3 + 19i along b and 4.6 + 21i along c. Depending on the polarisation, it reflects 56% along a, 55% along b and 51% along c, a contrast of 4 points by the unrounded values.", "The absorption of a small sphere of it in water has no strong, clear peak between 0.5 and 5 eV, but rises to 60 μm² per μm³ by 5 eV. The sphere's plasmon needs ε₁ near −3.5 and a small ε₂.", "From 2.16 eV to 3.18 eV, ε₁ is negative for one polarisation and positive for another, and that is the widest of several such stretches. But to count as hyperbolic it has to be larger in size than ε₂ in both, and no such range is 0.05 eV wide. Within that stretch it comes nearest at 3.00 eV, where ε is −1.6 + 15i along a, −1.7 + 18i along b and 1.6 + 16i along c.", "The remaining notes are on the crystal's structure and ground state.", "Spin–orbit coupling takes the ground state's density of states at the Fermi level from 0.36 to 0.28 per eV per atom."]}, "run_times": {"this_property": ["r²SCAN+rVV10 single point with independent-particle optics (14 atoms, 192 k-points, 228 bands, k·p interpolation between the k-points): 78 s on 16 vCPUs (AMD EPYC)."]}}